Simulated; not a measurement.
{"formula": "Li2Sr2UTe5", "space_group": "C2/m", "property": "orbital make-up of the electronic states", "method": {"name": "r²SCAN+rVV10, with Löwdin's projections of the states", "program": "our DFT code", "known_error": "In our tests on 61 crystals, our DFT code and VASP agreed within 0.05 eV on a centre and 1 point on a share nine times in ten, but another choice of orbitals often changes a share by 10 to 60% of itself, and typically moves a centre by 0.1 eV, or by 0.3 for an early metal's d and 0.7 for a metal's p."}, "notes": ["Our DFT code projects the states on free atoms' orbitals, made orthogonal by Löwdin's method, and our own script averages over energy, so counts and shares are approximate.", "A shell's centre is the mean energy of the middle 80% of its filled states, over all its element's atoms, and its marks are the means around their 10% and 90% points. Its count includes its share of the bonds, so a formally empty shell has one too.", "Energies are from the valence-band top, and states are counted down to −12 eV, or −17 for U 6d, Te 5s and Te 5p. A shell may have gaps between its marks, so its centre is a mean and needn't be a level. Weight in a distant band can pull a mark far out, and the centre too.", "In reality the 5f states of U are much changed by spin–orbit coupling and by correlation, which are left out, so their figures are only a rough guide.", "The shares of the highest filled and the lowest empty state are means over any states that are degenerate with them. Those within 0.3 eV can differ, since a flatter band nearby can outweigh that state.", "The rest of the states lies in shells that aren't named, such as most elements' outer s, or in no orbital, as between the atoms. Most metals' empty p shells aren't projected on, so their neighbours' counts and shares take in part of that weight.", "The empty d shell of Sr is projected on for the shares, and not for the counts.", "The d shells of Sr and U are wide enough to take in part of the neighbours' states, so their weight in the filled states can be too high.", "These states are calculated without spin–orbit coupling, which would split Te 5p, and could mix or swap the make-up of the band edges.", "The remaining notes are on the crystal's structure and ground state.", "A partly filled 5f shell has several states in r²SCAN, and a calculation can end in one that is up to 0.1 eV per atom above the lowest, with another gap and another ranking of the magnetic orders.", "The ground state's moments on uranium are the spins alone, without the orbital moments that spin–orbit coupling brings. The real moments on uranium, and their order, may be quite different, or they may vanish.", "The ground state's two gaps alone don't show whether spin–orbit coupling has inverted the bands.", "With spin–orbit coupling a gap in r²SCAN+rVV10 is usually too narrow, unless the bands are inverted, so it needn't be nearer the real one than the gap without.", "r²SCAN+rVV10 can choose the wrong magnetic order, or give one to a crystal that really has none."], "caution": "The crystal's structure or ground state is in some doubt; see the notes after the results.", "structure": {"cell": {"a": 14.839, "b": 4.48, "c": 10.984, "beta": 120.46}, "sites": [["Li", "4i", 0.4129, 0, 0.6633], ["Sr", "4i", 0.1648, 0, 0.7296], ["U", "2a", 0, 0, 0], ["Te", "2d", 0, 0.5, 0.5], ["Te", "4i", 0.1775, 0, 0.3008], ["Te", "4i", 0.3876, 0, 0.0696]], "relaxed_in": "r²SCAN+rVV10", "starting_structure": "a calculated one, made by putting other elements into a structure from the Materials Project or the Crystallography Open Database and relaxing it with the learned potential PET-OMat"}, "values": {"filled_shells": {"U 6d": {"electrons_per_atom": 2.4, "centre_eV": null, "lower_mark_eV": null, "upper_mark_eV": -1.5}, "U 5f": {"electrons_per_atom": 3.0, "centre_eV": -0.78, "lower_mark_eV": -1.9, "upper_mark_eV": -0.3}, "Te 5s": {"electrons_per_atom": 1.8, "centre_eV": -10.51, "lower_mark_eV": -11.0, "upper_mark_eV": -9.6}, "Te 5p": {"electrons_per_atom": 4.9, "centre_eV": -2.09, "lower_mark_eV": -3.4, "upper_mark_eV": -1.0}}, "shares_within_0.3_eV_of_the_valence_band_top_percent": {"U 5f": 75, "Te 5p": 18, "U 6d": 4, "Sr 4d": 2, "the rest": 1}, "shares_within_0.3_eV_of_the_conduction_band_bottom_percent": {"U 5f": 63, "Te 5p": 31, "Sr 4d": 2, "U 6d": 1, "the rest": 3}, "shares_of_the_highest_filled_state_percent": {"U 5f": 72, "Te 5p": 26, "Sr 4d": 1, "the rest": 1}, "shares_of_the_lowest_empty_state_percent": {"U 5f": 69, "Te 5p": 25, "Sr 4d": 2, "Te 5s": 1, "the rest": 3}}, "ground_state": {"method": "r²SCAN+rVV10", "program": "our DFT code", "energy_above_hull_meV_per_atom": 39, "magnetic_order": "antiferromagnetic"}, "notes_on_the_results": {"notes": ["Part of U 6d lies far down, among the s bands, which pull its lower mark down to −10.7 eV, and can pull its centre too, which comes out at −3.50 eV, so neither is given as a value.", "The remaining notes are on the crystal's structure and ground state.", "In r²SCAN+rVV10, a gap as narrow as this crystal's is often half the real one, or less."]}, "run_times": {"this_property": ["Our DFT code, r²SCAN+rVV10 single point with density of states, 2 runs (20 atoms, 147 k-points, 507-point k-mesh for the density of states, spin-polarised): 5.8 to 6.8 min each on 16 vCPUs (Intel Xeon).", "Of these, the runs added for the analysis of the shells (methods run: r²SCAN+rVV10) used 1.8 vCPU-hours.", "Of these, the runs added for the analysis of the band edges (methods run: r²SCAN+rVV10) used 93 vCPU-minutes.", "A calculation may also rest on runs that weren't added for it."]}}